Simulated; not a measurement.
{"formula": "V2Cl3F", "space_group": "C2/m", "property": "effective masses", "method": {"name": "r²SCAN+U+rVV10 without spin–orbit coupling or phonons, as the bare bands' conductivity masses, averaged over each edge's carriers at 300 K", "program": "The DFT code and BoltzTraP2 26.3.1"}, "notes": ["The layers lie in the bc plane.", "A carrier's mass is the harmonic mean over directions.", "The distance to the next band is the least at one k-point, among the states within 0.1 eV of the edge.", "The moments are held in their order, which a real crystal may have lost at 300 K. Another order, even of nearly the same energy, can halve or double a heavy mass.", "Values are capped at 50 mₑ. A heavier mass is only rough, and the interpolation's noise can make it far too light.", "These masses can depend strongly on the U, and with the same U two codes differed by a quarter in one of our tests. Real carriers in such a crystal may hop as small polarons, which are left out.", "Coordinates of k are in the reciprocal axes of the conventional cell.", "The remaining notes are on the crystal's structure and ground state.", "A non-collinear magnetic order, of which none was calculated, may be lower.", "In our tests on five chlorides and bromides, the gap in r²SCAN with a U was up to 1.5 eV too narrow. We have tested no fluoride, whose gap may be several eV too narrow.", "r²SCAN+U+rVV10 can choose the wrong magnetic order, or give one to a crystal that really has none."], "caution": "Some of these results are doubtful; see the notes after them.", "values": {"electron_mass_mₑ": 6.8, "electron_masses_by_direction_mₑ": {"along b": 3.6, "along c": 6.8, "normal to the bc plane": "over 50"}, "electron_mass_within_layers_mₑ": 4.7, "electron_density_of_states_mass_mₑ": 11, "effective_density_of_conduction_states_at_300_K_per_cm3": 9.2e+20, "conduction_bottom_at": "near k = (0.99, 0.21, −0.53)", "distance_to_the_next_conduction_band_of_its_spin_eV": 0.04, "hole_mass_mₑ": 9.8, "hole_masses_by_direction_mₑ": {"along b": 3.3, "at 7° from c": "over 50", "at 7° from the normal to the bc plane": "over 50"}, "hole_mass_within_layers_mₑ": 6.6, "hole_density_of_states_mass_mₑ": 18, "effective_density_of_valence_states_at_300_K_per_cm3": 1.9e+21, "valence_top_at": "zone-boundary point k = (0.5, 0.5, −0.5)", "distance_to_the_next_valence_band_of_its_spin_eV": 0.05}, "structure": {"cell": {"a": 15.63, "b": 3.519, "c": 11.586, "beta": 127.32}, "sites": [["V", "4i", 0.2303, 0, 0.1116], ["V", "4i", 0.2685, 0, 0.6419], ["Cl", "4i", 0.1097, 0, 0.1838], ["Cl", "4i", 0.3594, 0, 0.524], ["Cl", "4i", 0.3714, 0, 0.0776], ["F", "4i", 0.2043, 0, 0.7553]], "relaxed_in": "r²SCAN+U+rVV10 (U = 1 eV on V)", "starting_structure": "a calculated one from the Alexandria database"}, "ground_state": {"method": "r²SCAN+U+rVV10", "program": "dft", "energy_above_hull_meV_per_atom": 52, "magnetic_order": "antiferromagnetic"}, "notes_on_the_results": {"notes": ["Electrons, whose edge lies at a point near k = (0.99, 0.21, −0.53): 3.56 mₑ along b, 6.83 along c and 77 normal to the bc plane, with a harmonic mean of 6.81. Within the layers the mass runs from 3.56 mₑ along b to 6.83 along c, with a harmonic mean of 4.68. Their density-of-states mass, with all bands and valleys, is 11.0 mₑ. At the edge's own wavevector, the next band of its spin lies 0.17 eV higher. Among the states within 0.1 eV of the edge, that vertical distance falls to about 0.04 eV.", "Holes, whose edge lies at the zone-boundary point k = (0.5, 0.5, −0.5): 3.31 mₑ along b, 370 at 7° from c and 2000 at 7° from the normal to the bc plane, with a harmonic mean of 9.84. Within the layers the mass runs from 3.31 mₑ along b to 370 along c, with a harmonic mean of 6.57, or 6.22 with the heavier counted as 50. Their density-of-states mass, with all bands and valleys, is 17.9 mₑ. At the edge's own wavevector, the next band of its spin lies 0.17 eV lower. Among the states within 0.1 eV of the edge, that vertical distance falls to about 0.05 eV."], "on_the_method": {"known_error": "We have no test on magnets or on bands as narrow as its electrons' and holes', whose masses depend strongly on the functional and the U, and whose real carriers often hop as small polarons."}}, "run_times": {"this_property": ["r²SCAN+U+rVV10 single point with band energies, 5 runs (12 atoms, 192 k-points, spin-polarised): from 26 s (bands at 2 k-points) to 2.4 min (bands at 320 k-points) on 16 vCPUs (Intel Xeon), summing to 6.5 min.", "BoltzTraP2, band interpolation and Boltzmann transport (12 atoms, 20 bands, 320 irreducible k-points): 11 s on 4 vCPUs (Intel Xeon).", "Together these used 1.7 vCPU-hours."]}}